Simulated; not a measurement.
{"formula": "Zr5Ag", "space_group": "P4/mmm", "property": "optical response and colour of a metal", "method": {"name": "r²SCAN", "program": "dft", "known_error": "In our tests on 21 metals, its reflectance near 633 nm missed the measured one by 4 percentage points in the median, but by 19 to 28 in copper, TiN and AuAl₂, and in an earlier test by 38 in VN."}, "notes": ["The spectrum is that of independent particles, without local fields or spin–orbit coupling. The free electrons' damping isn't calculated, but taken as 0.1 eV. The transitions between bands are smeared by 0.1 eV, and their lifetimes, which would smooth peaks and dips, are left out.", "A reflectance is a flat surface's at normal incidence, and the colour is that of its mirror reflection in daylight. They and ε are means over polarisations. The film is free-standing and has that mean ε, and the sunlight is AM1.5G. The sphere is far smaller than the wavelength, and a value for a range is a mean over photon energy.", "The lowest plasmon is taken as the first energy at which ε₁ rises through zero with an ε₂ under 2, or under 5 if that zero is sharp. The strongest peak of energy loss can lie far higher. Over 8 eV ε₁ often grazes zero, so the plasmon can be many eV wide, and another zero could have counted. Its energy hasn't been tested against measurement."], "values": {"unscreened_plasma_energy_of_free_electrons_eV": 3.77, "least_unscreened_plasma_energy_over_polarisations_eV": 2.9, "polarisation_of_plasmon_and_onset": "across c", "lowest_plasmon_eV": 15.8, "interband_onset_eV": null, "reflectance_percent": {"450 nm": 54, "550 nm": 59, "633 nm": 63, "650 nm": 64}, "permittivity_at_633_nm": {"ε1": -8.2, "ε2": 22}, "interband_ε2": {"0.5 eV": 96, "0.75 eV": 59, "1 eV": 47, "1.25 eV": 35, "1.5 eV": 30, "2 eV": 21, "3 eV": 14, "5 eV": 7.4}, "plasmonic_quality_−ε1/ε2_at_633_nm": 0.37, "colour_CIELAB": {"L*": 81, "a*": 2, "b*": 5, "C*": 5}, "sunlight_absorbed_by_an_opaque_piece_percent": 36, "daylight_through_a_10_nm_film_percent": 23, "width_of_hyperbolic_range_eV": 0.0, "absorption_of_a_small_sphere_in_water_um2_per_um3": {"400 to 700 nm": 16, "700 to 1350 nm": 4.2}, "mean_interband_ε2_from_800_to_2500_nm": 48}, "structure": {"cell": {"a": 3.21, "c": 12.937}, "sites": [["Zr", "1a", 0, 0, 0], ["Zr", "2g", 0, 0, 0.345], ["Zr", "2h", 0.5, 0.5, 0.1755], ["Ag", "1d", 0.5, 0.5, 0.5]], "relaxed_in": "r²SCAN", "starting_structure": "a calculated one from the Alexandria database"}, "ground_state": {"method": "r²SCAN", "program": "dft", "energy_above_hull_meV_per_atom": 38, "magnetic_order": "none"}, "notes_on_the_results": {"notes": ["The free electrons' plasma energy is 3.77 eV (4.1 across c and 2.9 along c). The plasmon is given for light polarised across c, where the crystal conducts best. With the transitions between bands, the lowest plasmon lies at 15.80 eV, where that polarisation's ε₁ rises through zero and ε₂, with the free electrons' part, is 0.59.", "For light polarised across c, the ε₂ of the transitions between bands is already over 1 at 0.3 eV, the lowest energy that is looked at, so no onset is given. A clear window, in which it stays under 1 just above the plasmon, is looked for only where the plasmon lies under 5 eV.", "At 633 nm, depending on the polarisation, it reflects 62% across c and 67% along c, a contrast of 5 points.", "The absorption of a small sphere of it in water has no strong, clear peak between 0.5 and 5 eV, but rises to 72 μm² per μm³ by 5 eV. The sphere's plasmon needs ε₁ near −3.5 and a small ε₂.", "From 7.81 eV to 8 eV, the highest that is looked at, ε₁ is negative for one polarisation and positive for another, and that is the widest of several such stretches. But to count as hyperbolic it has to be larger in size than ε₂ in both, and no such range is 0.05 eV wide. Within that stretch it comes nearest at 7.92 eV, where ε is −0.77 + 3.5i across c and 0.18 + 3.3i along c."]}, "run_times": {"this_property": ["r²SCAN single point with independent-particle optics (6 atoms, 484 k-points, 242-point k-mesh for the optics, 106 bands, k·p interpolation between the k-points): 74 s on 4 vCPUs (AMD EPYC)."]}}